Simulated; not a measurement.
{"formula": "BaZn4Sn12", "space_group": "Im-3", "property": "plasma frequency and Fermi velocity", "method": {"name": "r²SCAN", "program": "The DFT code and BoltzTraP2 26.3.1", "known_error": "In our tests on 28 metals, its plasma frequencies missed the measured ones by 13% in the median and were mostly too high, most of all in the magnets Fe and FeSn, at 1.7 and 2.6 times the measured."}, "notes": ["BoltzTraP2 interpolated the bands from 1471 irreducible k-points. The sums over the Fermi surface are at 300 K, without spin–orbit coupling. The plasma frequency is Drude's, unscreened. All electrons are taken to have one mean free path λ, which isn't calculated. Correlations that make electrons heavier are left out.", "The remaining notes are on the crystal's structure and ground state.", "r²SCAN puts grey tin, the reference for Sn, about 0.1 eV per atom too far below white tin, the metal (against the real difference in Mehl et al., arXiv:2010.07168). So a metal's formation energy can be about 0.1 eV too high for each Sn atom, as our fit to measured intermetallics also finds, with a wide scatter. That changes its energy above the hull only where elemental Sn is a competing phase."], "structure": {"cell": {"a": 9.654}, "sites": [["Ba", "2a", 0, 0, 0], ["Zn", "8c", 0.25, 0.25, 0.25], ["Sn", "24g", 0, 0.1572, 0.3508]], "relaxed_in": "r²SCAN", "starting_structure": "a calculated one from the Alexandria database"}, "values": {"plasma_frequency_eV": 3.69, "rms_fermi_velocity_1e5_m_per_s": 6.09, "resistivity_times_mean_free_path_1e-16_ohm_m2": 24.3}, "ground_state": {"method": "r²SCAN", "program": "dft", "energy_above_hull_meV_per_atom": 135, "magnetic_order": "none"}, "notes_on_the_results": {"notes": ["On their own k-mesh, these sums have 0.37 states per eV and atom at the Fermi level."]}, "run_times": {"this_property": ["r²SCAN single point with band energies, 11 runs (17 atoms, 5×5×5 k-mesh): from 8 s (bands at 35 k-points) to 3.5 min (bands at 1,471 k-points) on 16 vCPUs (Intel Xeon), summing to 11 min.", "BoltzTraP2, band interpolation and Boltzmann transport, 6 runs (17 atoms, 8 bands): from 6 s (18 irreducible k-points) to 33 s (1,471 irreducible k-points) on 4 vCPUs (AMD EPYC), summing to 70 s.", "Together these used 3.1 vCPU-hours."]}}